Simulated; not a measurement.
{"formula": "Li2MnSiO4", "space_group": "Pmn2_1", "property": "electronic permittivity and Born charges", "method": {"name": "HSE06 perturbation theory, with the ions held, on the structure from r²SCAN+U (U = 1.7 eV on Mn), in its magnetic order and averaged over that order's domains", "program": "dft", "known_error": "In our tests of HSE06 on 15 magnetic insulators, beside four in which it gave no value or didn't finish, the electronic permittivity was typically 6% from the measured one, and no crystal's mean error was much over 10%, except in two compounds of Eu, whose values were 20 and 51% too high."}, "notes": ["The indices and the reflectance, at normal incidence, hold well below the gap and above the vibrations, and the polarisability is by Clausius and Mossotti's relation. A single permittivity is a mean over directions, and the single index and the reflectance follow from the mean electronic permittivity. The principal indices are listed lowest first, and the birefringence is their spread.", "Tensors have x along a and y in the plane of a and b, and a Born tensor is that of the atom at its site's listed position, with a row for each direction of the field. An element's sites are numbered in the structure's order.", "The structure's stability wasn't tested in HSE06.", "The remaining notes are on the crystal's structure and ground state.", "In our tests on oxides of divalent Mn or Ni, the gap in r²SCAN with a U was mostly too narrow, by up to 1.8 eV.", "r²SCAN+U can choose the wrong magnetic order, or give one to a crystal that really has none."], "structure": {"cell": {"a": 6.312, "b": 5.343, "c": 4.968}, "sites": [["Li", "4b", 0.2492, 0.1691, 0], ["Mn", "2a", 0, 0.3297, 0.4971], ["Si", "2a", 0, 0.6793, 0.0071], ["O", "2a", 0, 0.3839, 0.913], ["O", "2a", 0, 0.6875, 0.3365], ["O", "4b", 0.2118, 0.8212, 0.8932]], "relaxed_in": "r²SCAN+U (U = 1.7 eV on Mn)", "starting_structure": "a measured one from the Crystallography Open Database"}, "values": {"electronic_permittivity": 2.84, "refractive_index": 1.68, "principal_refractive_indices": [1.655, 1.698, 1.7], "birefringence": 0.045, "reflectance_below_the_gap": 0.065, "electronic_polarisability_Å3_per_formula_unit": 7.6, "electronic_permittivity_tensor": [[2.89, 0, 0], [0, 2.74, 0], [0, 0, 2.88]], "born_charges_e": [{"site": "Li", "mean": 1.04, "tensor": [[0.96, 0.02, 0.01], [0.01, 1.13, 0.01], [-0.02, -0.05, 1.05]]}, {"site": "Mn", "mean": 2.11, "tensor": [[2.33, 0, 0], [0, 1.78, -0.02], [0, -0.18, 2.21]]}, {"site": "Si", "mean": 2.95, "tensor": [[3.25, 0, 0], [0, 2.61, -0.11], [0, 0.25, 2.98]]}, {"site": "O1", "mean": -1.78, "tensor": [[-1.42, 0, 0], [0, -1.88, -0.28], [0, -0.34, -2.06]]}, {"site": "O2", "mean": -1.77, "tensor": [[-1.41, 0, 0], [0, -1.63, 0.19], [0, 0.13, -2.27]]}, {"site": "O3", "mean": -1.79, "tensor": [[-2.33, -0.15, 0.13], [-0.15, -1.57, 0.17], [0.13, 0.09, -1.48]]}]}, "ground_state": {"method": "r²SCAN+U", "program": "dft", "energy_above_hull_meV_per_atom": 0, "magnetic_order": "antiferromagnetic"}, "run_times": {"this_property": ["HSE06 single point (32 atoms, 2×2×2 k-mesh, spin-polarised): 32 s on 16 vCPUs (Intel Xeon).", "HSE06 DFPT permittivity and Born charges with their ground state (32 atoms, 2×2×2 k-mesh, further k-points of its own for the field's response, spin-polarised): 8.1 min on 16 vCPUs (Intel Xeon).", "Together these used 2.3 vCPU-hours."]}}